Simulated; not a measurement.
{"property": "capture of carriers at a defect's level", "host": "crystalline InGaZnO₄, with Ga and Zn ordered in rows", "formula": "InGaZnO4", "space_group": "P2/m", "defect": "W on a site of In next to an interstitial F", "symbol": "W_In–F_i", "level": "(+2/+1)", "lies_on": "site 1 of In's 2 kinds (6 O at a mean 2.19 Å in the crystal)", "series": ["Capture at the levels of W_In–F_i in crystalline InGaZnO₄, with Ga and Zn ordered in rows", "Capture at the (+2/+1) level of W_In in crystalline InGaZnO₄, with Ga and Zn ordered in rows, alone and with a neighbouring defect", "Capture at the (+2/+1) level of F_i in crystalline InGaZnO₄, with Ga and Zn ordered in rows, alone and with a neighbouring defect"], "method": "Every value is calculated by DFT, and not measured, in our plane-wave PAW DFT code. Each is under its method's name: the screened hybrid HSE06; DD-r²SCAN, which is r²SCAN with a share of 1/ε∞ = 0.247 of unscreened exact exchange; the middle-range hybrid HISS; or plain r²SCAN, whose gap is too narrow. The cell has 168 sites, on r²SCAN's lattice, with one mean-value k-point and smooth cutoffs centred on 510 eV (HSE06 and HISS) and 570 eV (DD-r²SCAN and r²SCAN). Each charge's start came from a search of many sites, shapes and spins in r²SCAN and HSE06, on an earlier build. HSE06 relaxed those starts. To find two states that a downhill path joins, one charge's structure is then given the other charge and relaxed. Each method relaxed both states at those spins, and followed each along the line through the minima, with closed shells kept unpolarised. Lower electronic states were searched for at both minima's structures, and not at the other points. The points take a looser SCF tolerance than the default, which moved a test's energy by under 0.2 meV. Where the carrier leaves its orbital on the defect, the difference of the two curves is extended as a straight line. Levels have Kumagai and Oba's correction (Phys. Rev. B 89, 195205), and count from that method's own band edges. The ions beyond the cell are added, as a second vibration that a point charge displaces, to the relaxation energies, Huang–Rhys factors, light, barriers and cross-sections. Cross-sections follow Alkauskas, Yan and Van de Walle (Phys. Rev. B 90, 075202), on each method's anharmonic curves. All take HSE06's electron–phonon coupling with the bands within 26 meV of the edge, uncorrected for the cell's charge, and a point charge's Sommerfeld factor at HSE06's harmonic mean mass. That analysis is by our own code. There is no spin–orbit coupling, dispersion term, vibrational entropy or narrowing of the gap by vibrations.", "lab_check": {"result": "This kind missed most of the marks that were set before it was compared with measurements. Only its levels passed. The figures are HSE06's, mostly for Si, Ge and GaN, and no gate oxide or silicon nitride was checked.", "levels": "Passed in HSE06 and DD-r²SCAN, and missed in the other two. 55 of 57 were found, and missed by 0.13 eV on average (10% of the gap), and by up to 0.67. DD-r²SCAN's missed by 0.13, HISS's by 0.18 and r²SCAN's by 0.28. Differences within a host missed by 0.14 eV, which is 90% of their mean size, though those over 0.2 eV had the right sign in 93% of pairs. The only three in oxides (Ga₂O₃ and ZnO) were all about 0.4 eV too shallow (34 to 71% of their depth). HSE06's gaps of GaN and AlN are 8% too narrow, and the other hybrids' 5 to 16% too wide. Oxides' gaps may be further off.", "relaxation_energies": "Missed. 20 were too large by 0.17 eV on average (53% of the measured mean), as an offset and not a factor, and the other hybrids' were larger still. In GaN about 0.07 eV of that comes from how the measured ones are defined. Changes within a host were good to 28%, and those over 0.1 eV had the right sign in 96% of pairs. Ten phonon energies were 37% too low, largely as they leave out the ions beyond the cell.", "light": "Missed. All 16 energies were too low, by 0.45 eV on average (17%; DD-r²SCAN's missed by 12% and HISS's by 11%) and by up to 1.3 in ZnO, though changes over 0.2 eV within a host all had the right sign. Ten widths in GaN were within 11% on average, but their order was unreliable.", "cross_sections": "Missed badly. 30 of 44 got a value. The 16 that release under three times their relaxation energy were off by a median factor of 10, and by up to 10⁵. The other 14 were off by a median factor of about 6,000, and by up to 10¹⁰ or more, nearly all too low, as were all 7 at attractive centres.", "barriers": "Missed. The cross-sections' own had a value for only 11, which missed by 0.02 eV on average, or as much as their size. Of the 16 classical barriers on the curves, 8 were under 0.1 eV, and the rest were 0.12 to 2.3 eV. So a high barrier or a small cross-section here doesn't show that the real capture is slow."}, "known_error": "A random sample, of 69 levels of 25 defects, was repeated in HSE06 in a cell about twice as large, at one k-point. In gaps over 2 eV the levels moved by 0.3% of the gap on average, the relaxation energies by 1.5% of their mean and the barriers by 5% of theirs. In narrower gaps those were 1.3%, 7% and 27%, the last mostly in a few cases. Cross-sections typically moved under twofold, but at worst by over 10⁵ (in Ge). By the later, fuller set of those repeats, about one in nine distances between the minima, and one in seven Huang–Rhys factors, moved by 10% or more. Searching 26 crossings in all coordinates changed their barriers by about 20% of their mean, and lowered 5 by over 0.1 eV. In a small cell, VASP's HSE06 repeated 172 sums of the two relaxation energies to 0.3% of their mean in the wider gaps, and to 0.5% in the narrower. In one more it ended in another electronic state, and was 55% higher. A barrier that rests on an extended curve is rough. Searching 61 defects again, with three times the random moves, found a lower state at 7 of their 183 stable charges (4%).", "definitions": "Q is the mass-weighted distance along the straight line from the higher charge's minimum (x = 0) to the lower's (x = 1). A charge's relaxation energy is its energy at the other's structure above its own minimum. Its phonon energy is from the cell's curvature along Q about that minimum, and its Huang–Rhys factor counts the phonons in its relaxation. A barrier on the curves is the least classical energy at which the two states meet, with the carrier at its band's edge. Tunnelling or a crossing off the line can make a real activation energy far lower, and a repulsive centre's field adds to it. Marcus's is (released − λ)²/4λ, for the mean relaxation energy λ, where the two are within twofold. A capture is inverted if it releases more than the final charge's relaxation energy. Light's energies are vertical ones, between the level and that band's edge. They're given where they lie in the gap and both charges keep the carrier on the defect, and don't show that it glows. A width is at half height, for a Gaussian. It takes one vibration along the line for all those in the cell, and so is narrower than they would give wherever soft and stiff ones both take part. A cross-section is for direct capture by many phonons alone, into one final structure, and is the coefficient over √(3kT/m), with the density-of-states mass. It leaves out capture through excited or hydrogen-like states, other vibrations, Auger capture and light, so a real one can be far larger. The carrier is taken to be in its band, though many oxides trap holes by themselves. A host's atom between the sites, with an empty site beside it, has sometimes just swung aside by about 1 Å, with its bonds whole. A small v is a vacancy.", "notes_with_values_in_HSE06_unless_they_name_another_method": ["Some of these results are doubtful; see the notes after them."], "band_gap_eV": {"HSE06": 3.02, "DD-r²SCAN": 4.08, "HISS": 4.04, "r²SCAN": 1.79}, "level_above_valence_band_eV": {"HSE06": 2.35, "DD-r²SCAN": 2.79, "HISS": 2.74, "r²SCAN": 1.53}, "distance_between_the_minima_u½Å": {"HSE06": 2.77, "DD-r²SCAN": 3.08, "HISS": 2.9, "r²SCAN": 2.55}, "longest_move_of_an_atom_Å": {"HSE06": 0.15, "DD-r²SCAN": 0.17, "HISS": 0.16, "r²SCAN": 0.15}, "part_of_each_relaxation_energy_from_ions_beyond_the_cell_eV": 0.26, "states": [{"charge": 2, "net_spin_μB": 0, "structure_in_HSE06": "One W lies on a 6-fold site of In, with 6 O at 1.73 to 2.12 Å. One F lies between the sites, with 2 In at 2.17 to 2.22 Å, 2 Zn at 2.17 to 2.68 Å and 6 O at 2.25 to 2.63 Å. Those two atoms are 3.58 Å apart. Of the host's other atoms, these have drawn apart: In–O from 2.17 to 3.13 Å.", "relaxation_energy_eV": {"HSE06": 1.04, "DD-r²SCAN": 1.12, "HISS": 1.16, "r²SCAN": 0.93}, "phonon_energy_meV": {"HSE06": 31, "DD-r²SCAN": 30, "HISS": 32, "r²SCAN": 31}, "Huang_Rhys_factor": {"HSE06": 29.0, "DD-r²SCAN": 33.0, "HISS": 32.0, "r²SCAN": 25.0}}, {"charge": 1, "net_spin_μB": 1, "structure_in_HSE06": "One W lies on a 6-fold site of In, with 6 O at 1.73 to 2.12 Å. One F lies between the sites, with 2 In at 2.17 to 2.25 Å, 2 Zn at 2.18 to 2.65 Å and 6 O at 2.24 to 2.65 Å. Those two atoms are 3.62 Å apart. Of the host's other atoms, these have drawn apart: In–O from 2.17 to 3.08 Å.", "relaxation_is_a_rough_one_from_an_extended_curve_in": "r²SCAN", "relaxation_energy_eV": {"HSE06": 1.06, "DD-r²SCAN": 1.17, "HISS": 1.21, "r²SCAN": 0.84}, "phonon_energy_meV": {"HSE06": 29, "DD-r²SCAN": 28, "HISS": 30, "r²SCAN": 29}, "Huang_Rhys_factor": {"HSE06": 31.0, "DD-r²SCAN": 36.0, "HISS": 35.0, "r²SCAN": 24.0}}], "electron_capture": {"reaction": "W_In–F_i(+2) + e⁻ → W_In–F_i(+1)", "centre": "attractive", "energy_released_eV": {"HSE06": 0.67, "DD-r²SCAN": 1.29, "HISS": 1.31, "r²SCAN": 0.26}, "barrier_rests_on_an_extended_curve_in": "DD-r²SCAN and HISS", "barrier_on_the_curves_eV": {"HSE06": 0.04, "DD-r²SCAN": 0.0, "HISS": 0.0}, "Marcus's_barrier_eV": {"HSE06": 0.04, "DD-r²SCAN": 0.0, "HISS": 0.0, "r²SCAN": 0.11}, "emitted_light_eV": {"DD-r²SCAN": 0.12, "HISS": 0.1}, "absorbed_light_that_frees_the_carrier_eV": {"HSE06": 1.71, "DD-r²SCAN": 2.41, "HISS": 2.46, "r²SCAN": 1.19}, "doubts_on_the_cross_section": "A value over 1.7e-13 cm² passes what s-wave scattering allows at 300 K, so it only shows that the capture is very fast.", "direct_multiphonon_cross_section_at_300_K_cm²": {"HSE06": 4e-14, "DD-r²SCAN": 2.2e-13, "HISS": 1.9e-13, "r²SCAN": 1.8e-15}, "its_range_among_the_hybrids_in_decades": 0.7, "in_HSE06": {"coupling_eV_per_u½Å": 0.038, "coupling_taken_at": "W_In–F_i(+1)", "Sommerfeld_factor_at_300_K": 14.0, "coefficient_at_300_K_cm³_per_s": 9.3e-07, "cross_section_cm²": {"150 K": 5.7e-14, "450 K": 3.1e-14}, "its_activation_energy_near_300_K_eV": -0.01}}, "hole_capture": {"reaction": "W_In–F_i(+1) + h⁺ → W_In–F_i(+2)", "centre": "repulsive", "energy_released_eV": {"HSE06": 2.35, "DD-r²SCAN": 2.79, "HISS": 2.74, "r²SCAN": 1.53}, "Marcus's_barrier_eV": {"HSE06": 0.4, "DD-r²SCAN": 0.59, "HISS": 0.51, "r²SCAN": 0.12}, "emitted_light_eV": {"HSE06": 1.31, "DD-r²SCAN": 1.67, "HISS": 1.58, "r²SCAN": 0.6}, "its_width_at_0_K_eV": {"HSE06": 0.46, "DD-r²SCAN": 0.46, "HISS": 0.48, "r²SCAN": 0.45}, "absorbed_light_that_frees_the_carrier_eV": {"DD-r²SCAN": 3.96, "HISS": 3.95}, "direct_multiphonon_cross_section_at_300_K_cm²": {"HSE06": 1.2e-24, "DD-r²SCAN": "under 1e-24", "HISS": "under 1e-24", "r²SCAN": 7.5e-21}, "in_HSE06": {"coupling_eV_per_u½Å": 0.0028, "coupling_taken_at": "W_In–F_i(+2)", "Sommerfeld_factor_at_300_K": 0.00055, "coefficient_at_300_K_cm³_per_s": 9.5e-18, "cross_section_cm²": {"150 K": "under 1e-24", "450 K": 3.2e-23}}}, "agreement_between_methods": {"the_level_lies": {"in the gap's upper half": "HSE06, DD-r²SCAN, HISS and r²SCAN"}, "the_lower_barrier_on_the_curves_is": {"the electron's": "HSE06, DD-r²SCAN and HISS", "neither, within 0.05 eV or both too high": "r²SCAN"}, "the_electron's_capture_is": {"not inverted": "HSE06 and r²SCAN", "inverted": "DD-r²SCAN and HISS"}, "the_hole's_capture_is": {"inverted": "HSE06, DD-r²SCAN, HISS and r²SCAN"}, "range_of_λ_among_the_hybrids_as_percent_of_its_mean": 12}, "atoms_in_HSE06": {"orbital_that_takes_the_carrier": "By Löwdin's projections at x = 0.5 and one k-point, which can make like atoms differ, it has 68% on W1 (mostly d), 6% on O2 (mostly p) and 6% on O3 (mostly p), and 1% on the half of the atoms that is furthest from the defect.", "bonds_and_near_distances_that_change_most_Å_from_+2_to_+1": ["O2–W1 1.881 → 2.056", "In2–O2 2.531 → 2.357", "O2–In3 2.428 → 2.270", "O3–In4 2.376 → 2.243", "O3–W1 1.889 → 2.012", "Zn2–O3 2.211 → 2.098"], "columns": "atom | place at x = 0, in Å from the defect's middle | move to x = 1, in Å | moments at x = 0 and 1, in μB | Bader charges likewise", "nearest_atoms": ["W1 | -1.37 0.88 0.75 | -0.04 0.00 -0.05 | 0.00 0.80 | 3.17 2.82", "F1 | 1.37 -0.88 -0.75 | 0.02 -0.02 0.01 | 0.00 0.00 | -0.79 -0.80", "O1 | -0.33 0.58 -0.60 | 0.03 -0.01 0.01 | 0.00 -0.03 | -1.04 -1.08", "O2 | 0.01 1.63 1.78 | 0.13 0.08 -0.02 | 0.00 0.04 | -1.25 -1.32", "O3 | -1.27 -0.83 1.56 | -0.04 -0.12 -0.01 | 0.00 0.04 | -1.25 -1.29", "O4 | -2.91 1.68 1.63 | -0.02 0.02 0.01 | 0.00 0.00 | -1.28 -1.31", "O5 | -1.48 2.71 -0.25 | 0.04 0.05 0.00 | 0.00 0.03 | -1.29 -1.29", "O6 | -2.92 -0.01 -0.38 | -0.03 -0.05 -0.01 | 0.00 0.02 | -1.32 -1.32", "In1 | 0.39 -2.18 0.68 | -0.03 0.01 0.00 | 0.00 0.00 | 2.01 2.00", "Zn1 | 0.28 -0.13 -2.48 | 0.00 0.00 0.02 | 0.00 0.00 | 1.41 1.41", "In2 | 2.06 0.77 0.56 | -0.07 0.03 0.05 | 0.00 0.00 | 2.01 2.02", "O7 | 2.03 -3.17 -0.32 | -0.01 0.00 0.01 | 0.00 0.00 | -1.29 -1.29", "O8 | 3.75 -0.11 -0.45 | -0.03 0.02 0.03 | 0.00 0.00 | -1.32 -1.32", "O9 | 1.91 -1.04 1.73 | -0.01 -0.01 0.02 | 0.00 0.00 | -1.30 -1.31", "In3 | 0.27 3.74 0.59 | 0.01 -0.04 0.07 | 0.00 0.02 | 1.99 1.98", "In4 | -3.05 -2.06 0.58 | 0.03 0.00 0.04 | 0.00 0.02 | 1.99 1.97", "Zn2 | -1.36 -1.10 3.75 | 0.01 0.00 -0.11 | 0.00 0.00 | 1.36 1.36", "Ga1 | 0.24 1.75 3.88 | 0.01 0.00 -0.12 | 0.00 0.00 | 2.00 2.00"]}, "curves_in_HSE06": {"columns": "x | Q in u½Å | the cell's energy in eV above its own minimum, of W_In–F_i(+2) | of W_In–F_i(+1). Brackets mark a point that the curve leaves out, as one charge's electrons are changing their state there or before it, and a dash one that wasn't obtained.", "points": ["-1.50 | -4.15 | 2.635 | –", "-1.14 | -3.17 | 1.430 | –", "-0.78 | -2.17 | 0.626 | –", "-0.41 | -1.13 | 0.158 | (1.155)", "0.00 | 0.00 | 0.000 | 0.798", "0.25 | 0.69 | 0.053 | 0.453", "0.50 | 1.39 | 0.206 | 0.200", "0.75 | 2.08 | 0.450 | 0.050", "1.00 | 2.77 | 0.780 | 0.000", "1.42 | 3.93 | 1.514 | 0.139", "1.87 | 5.18 | 2.556 | 0.603", "2.32 | 6.43 | 3.871 | 1.408", "2.78 | 7.71 | 5.508 | 2.614"]}, "host_crystal": {"primitive_cell_Å": ["6.6346 0.0248 0.0275", "-1.6479 2.8543 0.0000", "1.6985 0.9806 8.6074"], "supercell_matrix": [[-2, -3, 1], [0, 3, -1], [-1, -3, -1]], "nearest_image_Å": 13.2, "means_over_directions_in_r²SCAN": {"optical_permittivity": 4.05, "static_permittivity": 11.9, "mean_longitudinal_optical_phonon_meV": 70}, "masses_of_one_band_and_valley_in_HSE06": {"electron": {"density_of_states": 0.25, "harmonic_mean": 0.25}, "hole": {"density_of_states": 2.1, "harmonic_mean": 1.7}}}, "notes_on_the_results": {"notes_with_values_in_HSE06_unless_they_name_another_method": ["This W_In–F_i(+1) lies 0.02 eV above the lowest that was found at that charge. The level between the two charges' lowest states is at 2.33 eV from the valence band's edge."]}, "run_times": ["HSE06 relaxation and search for lower electronic states in our DFT code, 3 runs (169 atoms): 25 to 37 s each on one H100.", "HSE06 in our DFT code: both charges' relaxations, the points of both curves, and the searches for lower electronic states (169 atoms): 215 s on one H100.", "HSE06 relaxation of the perfect supercell, and band edges in the primitive cell, in our DFT code (168 atoms): 20 s on one H200.", "HSE06 electron–phonon couplings with the band edges in our DFT code (169 atoms): 154 s on one H100.", "DD-r²SCAN in our DFT code: both charges' relaxations, the points of both curves, and the searches for lower electronic states (169 atoms): 285 s on one H100.", "DD-r²SCAN relaxation of the perfect supercell, and band edges in the primitive cell, in our DFT code (168 atoms): 20 s on one H200.", "HISS in our DFT code: both charges' relaxations, the points of both curves, and the searches for lower electronic states (169 atoms): 290 s on one H100.", "HISS relaxation of the perfect supercell, and band edges in the primitive cell, in our DFT code (168 atoms): 41 s on one H200.", "r²SCAN in our DFT code: both charges' relaxations, the points of both curves, and the searches for lower electronic states (169 atoms): 961 s on 32 vCPUs (AMD EPYC 9755).", "r²SCAN relaxation of the perfect supercell, and band edges in the primitive cell, in our DFT code (168 atoms): 36 s on 32 vCPUs (AMD EPYC)."]}